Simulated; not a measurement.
{"material": "amorphous SiO₂/largely crystalline HfO₂ with an oxide layer of 50% Po and 50% Zr", "family": "dipole layers between amorphous silica and largely crystalline hafnia", "design": {"dopant": "Zr", "codopant": "Po", "share": 50}, "added_cations_1e14_per_cm2": {"Po": 3.63, "Zr": 3.63}, "method": "Learned potentials made this structure. NEP89 quenched the two films, and PET-MAD relaxed them, and then, with every mass set to 25 u, melted the middle of the stack at 5000 K, held it at 3200 K for 4.5 ps, cooled it to 1400 K in 9 ps and then to 100 K, and relaxed it. r²SCAN at 500 eV (PAW, Γ point, dipole correction) then relaxed it for up to 12 steps, towards 0.12 eV/Å. Atoms tagged 0 stayed where the potentials put them, and those tagged 2 moved as one body. The undoped stacks' and crystalline oxides' values were calculated beforehand in the DFT code, with the same PAW files. A threshold shift is the vacuum step of a blank, which is the same stack with a layer of HfO₂, less this stack's.", "check_against_measurements": "This method missed its check: for six elements, differences between mean shifts were 0.32 V off, where 0.25 was allowed and predicting no change gives 0.44. That supports a large change's direction, and not its size. The other quantities are unchecked. No measured shift was compared for Po. No measured shift was compared for Zr.", "limits": "There is no silicon channel, gate metal or fixed charge, and the layer was put at the interface by hand. The potentials have no explicit long-range electrostatics. PET-MAD's energies favour large dipoles more than r²SCAN's do, so it probably exaggerates differences between layers. The slab's free faces can set its gap. The melt's height is fixed by an assumed volume for each oxide, which the added thickness mostly repeats.", "note": "This is one small glass. Its step scatters from glass to glass by 0.6 to 1.2 V, depending on the layer, so only the mean of many is a prediction. A state's shares are as the DFT code divides it among the atoms, and another division would give other shares.", "zero_of_the_shifts": "The blank only adds HfO₂ to HfO₂, which should shift nothing, yet its vacuum step lies 0.26 ± 0.05 V from that of the stack with no layer, for an unknown cause. So the zero of these shifts is unsure by about that much, and those from the blank were mostly more negative than the measured ones.", "threshold_shift_of_all_cells_V": {"mean": -0.656, "standard_error": 0.065, "cells": 125, "mean_from_the_stack_with_no_layer": -0.385}, "r2SCAN": {"vacuum_step_hafnia_less_silica_eV": -0.961, "slab_gap_eV": 3.107, "highest_filled_state_shares": {"O": 0.96, "Si": 0.0, "Hf": 0.04, "Zr": 0.0, "Po": 0.0}, "lowest_empty_state_shares": {"O": 0.47, "Si": 0.01, "Hf": 0.06, "Zr": 0.06, "Po": 0.41}, "threshold_shift_V": -0.377, "largest_force_left_eV_per_angstrom": 0.095, "dopants": {"Po": {"effective_coordination_number": 3.85, "oxygen_bond_angstrom": 2.107, "share_of_its_oxygens_on_Si": 0.53, "share_of_its_oxygens_on_Hf": 0.29}, "Zr": {"effective_coordination_number": 5.2, "oxygen_bond_angstrom": 2.061, "share_of_its_oxygens_on_Si": 0.43, "share_of_its_oxygens_on_Hf": 0.39}}, "Si_O_Si_bridges": 37, "oxygens_on_one_Si": 22, "O_O_bonds": 0}, "structure_from_the_learned_potentials": {"cell_angstrom": [10.5, 10.5, 30.0], "elements": "O Si O O O O Si O O O Si O O O Si O O Si O Si O Si O O O Si O Si Si O Si Si O O O O Si O O O O O Si O O O O O Si Si Si Si O O O O O O O O Si O O Si Si Si O O Si O Si O Hf O O O Hf Hf Hf O O O Hf Hf O O O Hf Hf O O Hf O O O O Hf O O Hf Hf Hf O O O O O O Hf O Hf O O O O O Hf O Hf Hf O Hf O Hf O O O O O O Hf O Hf O O O O O Hf Hf O O O O O O O Zr Zr O O O Po O O O Zr Po Po O O O O O O O Po Zr", "tags": "101011110110010110111010100010111101110000100001001010100100000101101100222222211122122112121111122112221122211121212121212121212211221212111211111111111111111111111111", "positions_angstrom": [[8.649, 6.302, 10.568], [9.276, 6.598, 9.106], [2.113, 8.715, 11.132], [2.996, 5.014, 5.389], [6.565, 10.364, 11.203], [5.406, 8.837, 14.435], [8.415, 9.426, 14.945], [1.502, 10.087, 17.417], [1.563, 6.036, 7.12], [7.93, 3.782, 12.351], [2.597, 5.334, 15.137], [9.256, 2.443, 7.674], [2.486, 1.594, 9.113], [2.859, 1.582, 16.341], [8.118, 1.306, 7.562], [4.534, 2.232, 20.712], [2.164, 4.805, 13.643], [5.619, 5.34, 8.66], [8.507, 1.53, 11.193], [3.638, 9.191, 10.786], [5.613, 5.838, 12.59], [3.418, 9.474, 7.643], [0.849, 1.893, 11.186], [8.483, 7.932, 8.588], [1.508, 5.052, 16.346], [4.455, 5.193, 6.092], [5.246, 6.572, 5.73], [1.819, 4.564, 6.456], [0.751, 1.431, 12.739], [4.248, 5.209, 7.75], [2.965, 1.039, 14.792], [1.616, 2.711, 10.008], [7.83, 9.61, 13.397], [0.521, 5.281, 11.693], [0.328, 7.123, 9.052], [4.722, 7.916, 10.908], [2.531, 0.823, 17.738], [2.486, 3.747, 10.96], [0.644, 3.569, 8.961], [4.739, 2.2, 7.806], [10.146, 8.079, 6.678], [4.772, 8.794, 7.067], [0.865, 8.858, 12.146], [6.522, 4.073, 8.141], [7.016, 1.912, 6.528], [3.622, 9.763, 9.246], [6.17, 6.789, 8.188], [4.085, 10.204, 11.96], [5.922, 2.996, 7.05], [5.887, 7.631, 6.814], [7.006, 1.292, 10.543], [8.675, 8.676, 7.162], [5.963, 2.443, 10.983], [8.685, 10.321, 7.211], [1.929, 1.825, 13.8], [0.257, 4.085, 6.353], [2.465, 3.141, 6.978], [9.996, 8.717, 11.24], [2.119, 8.528, 7.496], [7.323, 1.287, 8.977], [10.026, 3.853, 7.807], [3.101, 0.407, 6.91], [5.366, 3.873, 5.79], [4.672, 6.354, 11.36], [0.922, 7.451, 7.559], [8.396, 2.186, 12.652], [5.243, 5.367, 10.193], [9.201, 5.213, 8.207], [2.059, 4.958, 12.009], [3.11, 6.112, 11.636], [3.167, 1.871, 7.658], [7.318, 8.254, 6.324], [9.708, 2.542, 23.081], [8.353, 9.546, 24.542], [3.102, 6.042, 24.552], [8.353, 6.042, 24.543], [9.721, 6.041, 23.075], [7.052, 4.29, 24.181], [9.721, 9.543, 23.073], [0.684, 7.684, 17.128], [4.23, 9.59, 20.943], [1.788, 9.665, 20.161], [1.806, 7.792, 24.182], [7.058, 7.793, 24.173], [6.641, 4.148, 14.634], [8.294, 0.806, 22.592], [5.903, 2.544, 24.61], [5.553, 9.451, 19.324], [8.259, 7.868, 20.518], [3.045, 4.284, 22.601], [2.807, 6.993, 15.248], [1.798, 0.794, 24.189], [7.022, 1.715, 13.403], [7.063, 9.547, 20.697], [6.578, 7.348, 19.398], [8.089, 7.987, 15.624], [2.782, 7.789, 20.44], [0.651, 2.542, 24.611], [5.574, 4.29, 22.797], [5.834, 2.85, 19.224], [5.702, 4.414, 16.337], [4.469, 6.042, 23.079], [0.325, 4.29, 22.798], [5.913, 6.047, 24.601], [5.422, 6.557, 16.845], [8.488, 7.091, 13.092], [3.057, 7.794, 22.597], [5.572, 0.796, 22.797], [4.456, 2.544, 23.088], [0.896, 7.418, 19.722], [1.16, 8.616, 15.316], [6.233, 2.574, 17.116], [5.914, 9.541, 24.603], [7.594, 5.298, 16.991], [5.584, 7.794, 22.785], [9.487, 2.449, 21.013], [7.051, 0.795, 24.18], [7.945, 2.624, 19.159], [4.468, 9.544, 23.081], [0.252, 9.193, 18.8], [3.094, 2.545, 24.57], [3.041, 0.806, 20.452], [8.295, 4.283, 22.593], [8.697, 4.203, 20.3], [0.661, 6.046, 24.606], [4.298, 6.32, 21.028], [3.102, 9.545, 24.553], [4.745, 4.24, 18.248], [0.325, 0.797, 22.798], [3.044, 0.806, 22.602], [4.938, 5.996, 19.229], [4.48, 1.24, 14.259], [1.8, 4.289, 24.188], [8.345, 2.544, 24.561], [9.635, 4.801, 14.332], [0.335, 7.793, 22.788], [6.619, 4.591, 19.993], [8.308, 7.794, 22.588], [8.362, 0.735, 20.337], [1.087, 5.978, 18.232], [9.592, 9.507, 20.817], [0.661, 9.54, 24.604], [9.264, 0.276, 18.563], [0.909, 7.897, 13.447], [9.847, 2.056, 13.337], [1.982, 1.706, 18.989], [9.116, 2.584, 16.344], [9.241, 5.396, 12.493], [5.654, 10.482, 13.174], [10.081, 4.772, 18.851], [3.973, 4.556, 15.419], [6.148, 9.007, 17.374], [5.764, 3.656, 12.861], [8.962, 8.004, 18.59], [2.632, 9.928, 14.914], [3.927, 0.282, 18.53], [7.866, 1.332, 17.265], [8.047, 8.381, 11.618], [4.462, 8.345, 16.133], [0.751, 10.346, 12.746], [9.149, 6.095, 20.973], [7.66, 0.106, 15.754], [9.999, 9.624, 15.152], [2.819, 5.908, 19.07], [6.557, 0.769, 19.056], [4.099, 7.994, 18.908], [9.513, 4.522, 16.296], [7.464, 7.368, 17.341]]}, "structure_after_r2SCAN": {"cell_angstrom": [10.5, 10.5, 30.0], "elements": "O Si O O O O Si O O O Si O O O Si O O Si O Si O Si O O O Si O Si Si O Si Si O O O O Si O O O O O Si O O O O O Si Si Si Si O O O O O O O O Si O O Si Si Si O O Si O Si O Hf O O O Hf Hf Hf O O O Hf Hf O O O Hf Hf O O Hf O O O O Hf O O Hf Hf Hf O O O O O O Hf O Hf O O O O O Hf O Hf Hf O Hf O Hf O O O O O O Hf O Hf O O O O O Hf Hf O O O O O O O Zr Zr O O O Po O O O Zr Po Po O O O O O O O Po Zr", "tags": "101011110110010110111010100010111101110000100001001010100100000101101100222222211122122112121111122112221122211121212121212121212211221212111211111111111111111111111111", "positions_angstrom": [[8.59, 6.333, 10.532], [9.276, 6.598, 9.106], [2.082, 8.726, 11.085], [2.996, 5.014, 5.389], [6.515, 10.365, 11.143], [5.382, 8.93, 14.318], [8.425, 9.568, 14.808], [1.491, 10.262, 17.222], [1.563, 6.036, 7.12], [7.931, 3.832, 12.252], [2.579, 5.48, 15.001], [9.256, 2.443, 7.674], [2.486, 1.594, 9.113], [2.85, 1.757, 16.159], [8.118, 1.306, 7.562], [4.528, 2.414, 20.498], [2.125, 4.926, 13.528], [5.619, 5.34, 8.66], [8.457, 1.532, 11.169], [3.612, 9.214, 10.782], [5.457, 5.85, 12.606], [3.418, 9.474, 7.643], [0.772, 1.901, 11.109], [8.483, 7.932, 8.588], [1.479, 5.209, 16.207], [4.455, 5.193, 6.092], [5.246, 6.572, 5.73], [1.819, 4.564, 6.456], [0.702, 1.463, 12.662], [4.248, 5.209, 7.75], [2.974, 1.164, 14.636], [1.608, 2.708, 9.986], [7.851, 9.686, 13.256], [0.468, 5.284, 11.559], [0.328, 7.123, 9.052], [4.712, 7.954, 10.933], [2.522, 0.994, 17.551], [2.474, 3.724, 10.952], [0.644, 3.569, 8.961], [4.739, 2.2, 7.806], [10.146, 8.079, 6.678], [4.772, 8.794, 7.067], [0.806, 8.89, 12.059], [6.522, 4.073, 8.141], [7.016, 1.912, 6.528], [3.622, 9.763, 9.246], [6.17, 6.789, 8.188], [4.03, 10.259, 11.929], [5.922, 2.996, 7.05], [5.887, 7.631, 6.814], [6.959, 1.306, 10.521], [8.675, 8.676, 7.162], [5.898, 2.431, 10.969], [8.685, 10.321, 7.211], [1.907, 1.91, 13.655], [0.257, 4.085, 6.353], [2.465, 3.141, 6.978], [9.939, 8.754, 11.164], [2.119, 8.528, 7.496], [7.323, 1.287, 8.977], [10.026, 3.853, 7.807], [3.101, 0.407, 6.91], [5.366, 3.873, 5.79], [4.612, 6.378, 11.33], [0.922, 7.451, 7.559], [8.368, 2.245, 12.598], [5.268, 5.391, 10.199], [9.201, 5.213, 8.207], [2.004, 4.998, 11.898], [3.031, 6.146, 11.445], [3.167, 1.871, 7.658], [7.318, 8.254, 6.324], [9.698, 2.749, 22.868], [8.343, 9.753, 24.329], [3.093, 6.249, 24.338], [8.343, 6.248, 24.33], [9.711, 6.248, 22.861], [7.042, 4.496, 23.967], [9.711, 9.75, 22.86], [0.694, 7.843, 16.947], [4.22, 9.79, 20.724], [1.786, 9.863, 19.951], [1.796, 7.998, 23.968], [7.048, 7.999, 23.96], [6.668, 4.232, 14.522], [8.285, 1.013, 22.378], [5.893, 2.751, 24.396], [5.554, 9.64, 19.128], [8.254, 8.063, 20.322], [3.035, 4.491, 22.387], [2.817, 7.135, 15.104], [1.788, 1.001, 23.975], [7.004, 1.778, 13.354], [7.065, 9.746, 20.489], [6.574, 7.537, 19.208], [8.13, 8.122, 15.476], [2.786, 7.993, 20.245], [0.641, 2.749, 24.398], [5.564, 4.496, 22.583], [5.824, 3.029, 19.028], [5.696, 4.589, 16.186], [4.459, 6.249, 22.866], [0.315, 4.496, 22.585], [5.903, 6.254, 24.388], [5.416, 6.704, 16.682], [8.326, 7.104, 13.002], [3.047, 8.001, 22.384], [5.563, 1.003, 22.584], [4.447, 2.75, 22.875], [0.895, 7.617, 19.536], [1.15, 8.775, 15.176], [6.225, 2.75, 16.94], [5.904, 9.747, 24.39], [7.609, 5.453, 16.842], [5.574, 8.001, 22.572], [9.479, 2.648, 20.803], [7.042, 1.002, 23.967], [7.934, 2.801, 18.97], [4.458, 9.751, 22.868], [0.234, 9.398, 18.622], [3.084, 2.752, 24.356], [3.03, 1.004, 20.259], [8.286, 4.49, 22.379], [8.672, 4.395, 20.117], [0.652, 6.252, 24.392], [4.31, 6.545, 20.824], [3.092, 9.752, 24.34], [4.722, 4.41, 18.068], [0.315, 1.003, 22.584], [3.034, 1.013, 22.389], [4.933, 6.171, 19.046], [4.483, 1.404, 14.1], [1.79, 4.496, 23.974], [8.335, 2.751, 24.347], [9.683, 4.883, 14.24], [0.326, 8.0, 22.575], [6.609, 4.781, 19.783], [8.298, 8.001, 22.374], [8.353, 0.938, 20.143], [1.089, 6.167, 18.094], [9.592, 9.701, 20.6], [0.651, 9.746, 24.391], [9.238, 0.447, 18.361], [0.819, 7.934, 13.366], [9.818, 2.094, 13.28], [1.977, 1.895, 18.786], [9.134, 2.698, 16.199], [9.212, 5.448, 12.439], [5.646, 10.554, 13.092], [10.068, 4.938, 18.633], [3.964, 4.696, 15.257], [6.13, 9.173, 17.177], [5.742, 3.694, 12.815], [8.966, 8.174, 18.388], [2.677, 10.048, 14.786], [3.916, 0.448, 18.315], [7.832, 1.478, 17.084], [7.998, 8.404, 11.536], [4.435, 8.471, 16.008], [0.732, 10.374, 12.681], [9.143, 6.289, 20.748], [7.619, 0.232, 15.579], [10.0, 9.807, 15.028], [2.823, 6.082, 18.9], [6.543, 0.955, 18.849], [4.092, 8.179, 18.688], [9.523, 4.622, 16.208], [7.458, 7.519, 17.176]]}, "run_times": ["melt and quench of 2 cells with the learned potential PET-MAD, 64 runs (168 atoms): 2,238 to 5,325 s each on 4 vCPUs (AMD EPYC, Intel Xeon).", "r²SCAN relaxation, 127 runs (168 atoms): 553 to 5,381 s each on 16 vCPUs (AMD EPYC, Intel Xeon).", "HSE06 single point, 4 runs (168 atoms): 785 to 1,457 s each on 16 vCPUs (AMD EPYC, Intel Xeon)."]}